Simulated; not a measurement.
{"formula": "Ca3In2As4", "space_group": "Pnnm", "property": "phonon spectrum", "method": {"name": "harmonic phonons by finite displacements in r²SCAN+rVV10", "program": "The DFT code for the forces and phonopy 4.13 for the interpolation, with our own scripts for the force constants and sums", "known_error": "In our tests of r²SCAN on insulators without moments, the highest optical frequency at Γ, without any longitudinal shift, was typically 1.3% from the measured one (91 crystals) and the entropy at 298 K 1.2% (62), with nine in ten within about 6 and 4%, but one soft polar mode was 30% too low."}, "notes": ["The force constants are from frozen waves at 8 distinct wavevectors, on a superlattice that is at least 8 Å across.", "The LO–TO splitting is from Born charges and ε∞ found by perturbation theory with r²SCAN.", "The optical frequencies at Γ are without the shift of the longitudinal modes.", "On a superlattice under 10 Å across the displacements may be off by 5% or more, since it has few of the long waves on which they rest.", "The sums over the modes are given whether or not the crystal survives to each temperature, and leave out anharmonicity and thermal expansion.", "An instability between the calculated wavevectors could be missed, as could a weak one to a uniform strain.", "The Debye temperature is that of a Debye spectrum with the same mean frequency, and can lie far from the usual one, which rests on the sound waves.", "The dispersion's lines are in the reciprocal axes of the conventional cell, and run from Γ up to the wave that doubles the primitive cell. A point with * is interpolated, which is least sure for the lowest branches, and can make a real mode imaginary. At ζ = 0 the longitudinal modes have their shift for that direction. On a superlattice under 10 Å across, a low mode with * can be off by half or more, as one was in our test of HfVGe.", "Wavevectors q are in the reciprocal axes of the conventional cell."], "caution": "The crystal's structure or ground state is in some doubt; see the notes after the results.", "values": {"has_imaginary_modes": false, "highest_frequency_cm-1": 260, "optical_frequencies_at_gamma_cm-1": [36, 56, 57, 66, 68, 72, 74, 83, 84, 90, 92, 95, 97, 100, 102, 103, 109, 111, 112, 112, 123, 128, 144, 148, 149, 156, 165, 167, 168, 171, 174, 178, 181, 184, 190, 192, 194, 194, 196, 199, 201, 201, 206, 212, 219, 225, 226, 226, 246, 247, 248], "highest_longitudinal_frequency_at_gamma_cm-1": 260, "frequencies_at_zone_boundary_cm-1": {"q = (0, 1/2, 0)": [23, 23, 31, 31, 46, 46, 67, 67, 74, 74, 80, 80, 93, 93, 97, 97, 99, 99, 106, 106, 112, 112, 116, 116, 144, 144, 149, 149, 160, 160, 162, 162, 172, 172, 183, 183, 189, 189, 191, 191, 195, 195, 202, 202, 209, 209, 222, 222, 226, 226, 246, 246, 248, 248], "q = (1/2, 0, 0)": [49, 49, 57, 57, 59, 59, 67, 67, 71, 71, 85, 85, 86, 86, 97, 97, 103, 103, 111, 111, 118, 118, 121, 121, 142, 142, 154, 154, 160, 160, 162, 162, 172, 172, 177, 177, 190, 190, 191, 191, 196, 196, 198, 198, 213, 213, 222, 222, 224, 224, 234, 234, 254, 254], "q = (1/2, 1/2, 0)": [51, 51, 58, 58, 60, 60, 66, 66, 76, 76, 80, 80, 86, 86, 97, 97, 102, 102, 114, 114, 118, 118, 118, 118, 142, 142, 156, 156, 160, 160, 171, 171, 171, 171, 172, 172, 183, 183, 191, 191, 196, 196, 207, 207, 208, 208, 224, 224, 226, 226, 233, 233, 254, 254], "q = (1/2, 0, 1/2)": [53, 53, 67, 67, 75, 75, 84, 84, 92, 92, 94, 94, 94, 94, 101, 101, 104, 104, 116, 116, 130, 130, 141, 141, 142, 142, 154, 154, 160, 160, 172, 172, 173, 173, 182, 182, 186, 186, 195, 195, 196, 196, 198, 198, 209, 209, 216, 216, 219, 219, 233, 233, 239, 239], "q = (1/2, 1/2, 1/2)": [53, 53, 69, 69, 71, 71, 86, 86, 90, 90, 93, 93, 95, 95, 102, 102, 109, 109, 112, 112, 130, 130, 142, 142, 142, 142, 155, 155, 159, 159, 172, 172, 173, 173, 181, 181, 188, 188, 193, 193, 195, 195, 204, 204, 206, 206, 216, 216, 218, 218, 234, 234, 239, 239], "q = (0, 1/2, 1/2)": [66, 66, 77, 77, 78, 78, 88, 88, 90, 90, 94, 94, 94, 94, 99, 99, 103, 103, 104, 104, 127, 127, 137, 137, 146, 146, 150, 150, 160, 160, 166, 166, 173, 173, 176, 176, 182, 182, 183, 183, 193, 193, 205, 205, 206, 206, 210, 210, 219, 219, 230, 230, 247, 247], "q = (0, 0, 1/2)": [66, 66, 77, 77, 79, 79, 85, 85, 92, 92, 92, 92, 95, 95, 99, 99, 103, 103, 105, 105, 128, 128, 139, 139, 142, 142, 153, 153, 158, 158, 169, 169, 171, 171, 174, 174, 179, 179, 192, 192, 193, 193, 198, 198, 209, 209, 210, 210, 221, 221, 229, 229, 247, 247]}, "dispersion_cm-1": {"(ζ, 0, 0)": {"ζ = 0": [0, 0, 0, 36, 56, 57, 66, 68, 73, 74, 83, 90, 92, 92, 95, 97, 102, 103, 109, 109, 111, 112, 112, 123, 130, 144, 149, 156, 165, 166, 167, 168, 171, 174, 178, 181, 185, 190, 192, 194, 194, 196, 199, 201, 206, 212, 212, 219, 226, 226, 226, 246, 247, 258], "ζ = 1/4*": [27, 33, 45, 50, 53, 60, 61, 67, 71, 77, 83, 87, 87, 95, 97, 97, 101, 102, 106, 114, 115, 115, 116, 123, 132, 143, 157, 158, 160, 161, 164, 169, 173, 174, 176, 177, 186, 190, 191, 193, 195, 196, 199, 200, 208, 215, 217, 219, 225, 225, 232, 235, 254, 256], "ζ = 1/2": [49, 49, 57, 57, 59, 59, 67, 67, 71, 71, 85, 85, 86, 86, 97, 97, 103, 103, 111, 111, 118, 118, 121, 121, 142, 142, 154, 154, 160, 160, 162, 162, 172, 172, 177, 177, 190, 190, 191, 191, 196, 196, 198, 198, 213, 213, 222, 222, 224, 224, 234, 234, 254, 254]}, "(0, ζ, 0)": {"ζ = 0": [0, 0, 0, 36, 56, 57, 66, 68, 72, 74, 83, 84, 90, 92, 95, 98, 100, 102, 103, 109, 111, 112, 112, 123, 128, 147, 148, 149, 156, 165, 168, 168, 171, 174, 181, 183, 184, 190, 192, 194, 194, 196, 201, 201, 203, 212, 219, 225, 226, 226, 246, 247, 248, 248], "ζ = 1/4*": [12, 16, 24, 32, 45, 64, 64, 68, 69, 76, 80, 84, 92, 93, 94, 98, 99, 101, 105, 108, 111, 112, 114, 119, 135, 147, 147, 154, 157, 160, 163, 170, 170, 174, 183, 184, 184, 190, 191, 193, 195, 196, 201, 202, 205, 211, 220, 224, 226, 226, 246, 247, 248, 248], "ζ = 1/2": [23, 23, 31, 31, 46, 46, 67, 67, 74, 74, 80, 80, 93, 93, 97, 97, 99, 99, 106, 106, 112, 112, 116, 116, 144, 144, 149, 149, 160, 160, 162, 162, 172, 172, 183, 183, 189, 189, 191, 191, 195, 195, 202, 202, 209, 209, 222, 222, 226, 226, 246, 246, 248, 248]}, "(0, 0, ζ)": {"ζ = 0": [0, 0, 0, 36, 56, 57, 66, 68, 72, 74, 83, 84, 90, 92, 95, 97, 100, 102, 104, 109, 111, 112, 112, 123, 128, 144, 148, 149, 156, 165, 167, 168, 171, 174, 178, 181, 184, 190, 194, 194, 196, 199, 201, 201, 206, 207, 212, 219, 225, 226, 246, 247, 248, 260], "ζ = 1/4*": [47, 50, 54, 56, 64, 75, 78, 79, 83, 85, 89, 90, 91, 94, 99, 99, 100, 104, 108, 115, 118, 123, 125, 137, 138, 140, 142, 147, 154, 160, 161, 168, 169, 176, 182, 182, 185, 186, 189, 195, 196, 197, 199, 200, 207, 209, 212, 213, 217, 228, 234, 237, 241, 254], "ζ = 1/2": [66, 66, 77, 77, 79, 79, 85, 85, 92, 92, 92, 92, 95, 95, 99, 99, 103, 103, 105, 105, 128, 128, 139, 139, 142, 142, 153, 153, 158, 158, 169, 169, 171, 171, 174, 174, 179, 179, 192, 192, 193, 193, 198, 198, 209, 209, 210, 210, 221, 221, 229, 229, 247, 247]}}, "density_of_states": {"bin_width_cm-1": 20, "percent_of_modes": [0, 1, 4, 9, 14, 10, 6, 9, 10, 14, 10, 7, 3]}, "mean_frequency_cm-1": 146, "mean_frequency_by_element_cm-1": {"Ca": 163, "In": 120, "As": 147}, "debye_temperature_of_the_mean_frequency_K": 281, "widest_gap_cm-1": 0, "zero_point_energy_meV_per_atom": 27.2, "vibrational_free_energy_meV_per_atom": {"50 K": 27, "100 K": 22, "200 K": 1, "298 K": -32, "600 K": -176, "1000 K": -426}, "vibrational_entropy_J_per_K_mol_atoms": {"50 K": 4.2, "100 K": 13.2, "200 K": 27.3, "298 K": 36.5, "600 K": 53.5, "1000 K": 66.2}, "isochoric_heat_capacity_J_per_K_mol_atoms": {"50 K": 8.5, "100 K": 17.2, "200 K": 22.5, "298 K": 23.8, "600 K": 24.7, "1000 K": 24.8}, "isochoric_specific_heat_at_298_K_J_per_g_K": 0.33, "mean_on_site_force_constant_N_per_m": {"Ca": 70, "In": 120, "As": 109}, "rms_displacement_along_one_axis_at_298_K_Å": {"Ca": 0.111, "In": 0.097, "As": 0.095}, "rms_displacement_along_one_axis_at_0_K_Å": {"Ca": 0.055, "In": 0.04, "As": 0.043}, "rms_displacement_by_axis_at_298_K_Å": {"Ca": {"a": 0.132, "b": 0.1, "c": 0.097}, "In": {"a": 0.101, "b": 0.092, "c": 0.096}, "As": {"a": 0.107, "b": 0.091, "c": 0.086}}}, "structure": {"cell": {"a": 6.606, "b": 16.095, "c": 4.314}, "sites": [["Ca", "2a", 0, 0, 0], ["Ca", "4g", 0.2779, 0.1954, 0], ["In", "4g", 0.14, 0.4117, 0], ["As", "4g", 0.2289, 0.827, 0], ["As", "4g", 0.2576, 0.5708, 0]], "relaxed_in": "r²SCAN+rVV10", "starting_structure": "a calculated one from the Materials Project"}, "ground_state": {"method": "r²SCAN+rVV10", "program": "dft", "energy_above_hull_meV_per_atom": 0, "magnetic_order": "none"}, "notes_on_the_results": {"notes": ["The zone's boundary is listed only where a wave doubles the cell. The softest mode there has 47% of its kinetic energy on As, 38% on In and 16% on Ca, and moves the atoms mostly along a.", "The spectrum has no gap wider than 6 cm⁻¹.", "The remaining notes are on the crystal's structure and ground state.", "Learned potentials relaxed some other structures of this formula and put them higher, and DFT didn't calculate them, so one may still be lower.", "At its size, the gap in r²SCAN+rVV10 is typically 20 to 40% too narrow, by our tests, and can be under half the real one."]}, "run_times": {"this_property": ["r²SCAN+rVV10 single point, 79 runs: from 26 s (18 atoms, 128 k-points) to 4.2 min (36 atoms, 64 k-points) on 16 vCPUs (AMD EPYC), summing to 2.0 h.", "r²SCAN DFPT permittivity and Born charges with their ground state (18 atoms, 84 k-points, further k-points of its own for the field's response): 2.5 min on 16 vCPUs (AMD EPYC).", "phonopy, phonon spectrum and thermal properties from given force constants (18 atoms): 4 s on 4 vCPUs (AMD EPYC).", "phonopy, phonon density of states from given force constants (18 atoms): 3 s on 4 vCPUs (AMD EPYC).", "phonopy, phonon dispersion from given force constants (18 atoms): 2 s on 4 vCPUs (AMD EPYC).", "Together these used 32 vCPU-hours."]}}